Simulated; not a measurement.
{"formula": "Y3Ni2Sn4", "space_group": "C2/m", "property": "Mössbauer parameters", "of": {"nucleus": "119Sn"}, "method": {"name": "r²SCAN", "program": "dft", "known_error": "In our tests its isomer shifts missed 27 measured ones by 0.12 mm/s on average, and its splittings were typically a quarter off, and too large for tin(II)."}, "notes": ["The parameters are for atoms at rest. Velocities are for the γ ray of 23.87 keV. The splitting has the sign of eQVzz, for the excited level's tabulated quadrupole moment Q of −132 mb (Stone, IAEA, INDC(NDS)-0833, 2021). A site's number counts its element's sites in the structure's order.", "The isomer shift is against CaSnO₃ or SnO₂, from the density at the nucleus by a straight line that is fitted to the measured shifts of 27 sites. How well it ranks similar crystals hasn't been tested.", "Spin–orbit coupling is left out, which can move the gradients at and beside Sn. In our tests it moved some heavy elements' by next to nothing, and Bi's in Bi₂Se₃ by over half.", "Where the asymmetry is near 1, the signs and Vzz's axis say little."], "caution": "The crystal's structure or ground state is in some doubt; see the notes after the results.", "structure": {"cell": {"a": 11.27, "b": 4.497, "c": 8.558, "beta": 103.92}, "sites": [["Y", "2a", 0, 0, 0], ["Y", "4i", 0.3508, 0, 0.3408], ["Ni", "4i", 0.4063, 0, 0.7206], ["Sn", "4i", 0.0739, 0, 0.3838], ["Sn", "4i", 0.2798, 0, 0.9156]], "relaxed_in": "r²SCAN", "starting_structure": "a guess, made by putting other elements into a known structure and scaling its cell"}, "values": {"sites": {"Sn1": {"isomer_shift_mm_per_s": 1.74, "quadrupole_splitting_mm_per_s": 1.5, "Vzz_1e21_V_per_m2": 15.7, "asymmetry": 0.98}, "Sn2": {"isomer_shift_mm_per_s": 1.85, "quadrupole_splitting_mm_per_s": -1.16, "Vzz_1e21_V_per_m2": 12.8, "asymmetry": 0.77, "Vzz_axis": "along b"}}, "mean_isomer_shift_mm_per_s": 1.8}, "ground_state": {"method": "r²SCAN", "program": "dft", "energy_above_hull_meV_per_atom": 89, "magnetic_order": "none"}, "notes_on_the_results": {"notes": ["At Sn1 the asymmetry is so near 1 that the quadrupole splitting and Vzz have no sign.", "By Löwdin's projections, Sn1's valence shell holds 1.36 s and 3.20 p electrons, of which the p orbital along the axis of Vzz holds 1.14 electrons, and the two across it 1.03 each on average; Sn2's valence shell holds 1.36 s and 3.06 p electrons, of which the p orbital along the axis of Vzz holds 0.89 electrons, and the two across it 1.09 each on average. These counts move charge from anions to cations, so they compare only between sites with like neighbours, and to about 0.03 electron. In our tests an imbalance of under 0.2 electron followed the gradient poorly. In a few test crystals an s electron was worth about +3.6 mm/s of shift, and a p electron −0.4.", "The remaining notes are on the crystal's structure and ground state.", "Started from a learned potential's guess instead, DFT relaxes the crystal into another form, with space group C2/m and 22.60 Å³ per atom, which is 80 meV per atom lower.", "Another structure of this formula, one from Alexandria in space group C2/m too but with its atoms arranged differently, lies 80 meV per atom below the crystal."]}, "run_times": {"this_property": ["r²SCAN single point with electric field gradients, 2 runs (9 atoms): 12 s (972 k-points) and 65 s (1,920 k-points) on 16 vCPUs.", "r²SCAN single point (9 atoms, 480 k-points): 9 s on 16 vCPUs (AMD EPYC).", "Together these used 23 vCPU-minutes."]}}